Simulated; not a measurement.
{"formula": "VAu4", "space_group": "I4/m", "property": "magnetocrystalline anisotropy and orbital moments", "method": {"name": "r²SCAN with spin–orbit coupling, in the projected form, by second variation, summed by tetrahedra", "program": "dft", "known_error": "On 20 ferromagnetic metals in our tests, given their measured structures and orders, it had the measured easy direction for 16 and the anisotropy constant within a factor of two for 10, but another order can reverse its sign. r²SCAN has no unique form for spins that can tilt. On 60 random magnets with small cells, in the DFT code but with smearing, older PAW data and coarser k-meshes, the spin–orbit part in its multicollinear form, which we trust less, differed from the projected form's by a median of 21%, and had the other sign for 6. In the projected form, second variation came within 10% of self-consistent runs for 56 of the 58 of those that had both."}, "notes": ["These values belong to the calculated collinear order, which may well not be the real one, and another order would have others.", "With so heavy an element, second variation can be a third off a self-consistent result.", "The anisotropy is for 0 K, and includes the dipolar energy. We haven't tested the orbital moments against measurements.", "The remaining notes are on the crystal's structure and ground state.", "r²SCAN can give a metal moments that are too large, or that the real one lacks, and can choose the wrong order."], "caution": "The crystal's structure or ground state is in some doubt; see the notes after the results.", "structure": {"cell": {"a": 6.528, "c": 3.997}, "sites": [["V", "2a", 0, 0, 0], ["Au", "8h", 0.2052, 0.3971, 0]], "relaxed_in": "r²SCAN", "starting_structure": "a calculated one from the Materials Project"}, "values": {"anisotropy_constant_MJ_per_m3": 2.44, "anisotropy_energy_meV_per_magnetic_atom": 1.3, "easy_axis": "[−0.29 0.80 1]", "hard_axis": "[0.10 −0.43 1]", "direction_is_clear_of_the_k_point_error": true, "orbital_moments_μB": {"spins along [−0.29 0.80 1]": {"V": 0.036, "Au": 0.0}, "spins along [1 0.31 0.10]": {"V": 0.018, "Au": 0.004}}}, "ground_state": {"method": "r²SCAN", "program": "dft", "energy_above_hull_meV_per_atom": 17, "magnetic_order": "antiferromagnetic"}, "notes_on_the_results": {"notes": ["In the calculated order, spins are opposed in all of the V–V pairs at 4.00 Å and in half at 5.03 Å. The real crystal's pattern can be another.", "Spin–orbit coupling is added to the collinear state by second variation. In r²SCAN the spin moments within atomic spheres are V ±2.38 μB.", "The easiest direction is [−0.29 0.80 1]. Spins along [1 0.31 0.10] cost 1.30 meV per magnetic atom more, and along [0.10 −0.43 1], the hardest, 1.45. The barrier between the first two is K = 2.44 MJ/m³, to within about 0.06 from the k-points and how they are summed. The order has less symmetry than the crystal, and this is for the domain whose spins are reversed by the shortest step along [1 1 −1] and kept by that along [111].", "In meV per magnetic atom, the energy along [1 0.31 0.10] less that along [−0.29 0.80 1] is made of +1.27 from spin–orbit coupling in second variation with smearing, +0.03 from removing the smearing and −0.01 from the dipolar fields between the atoms (without a sample's shape). Half the change in each element's spin–orbit energy is V −0.17, Au +1.38. That splits what two elements cause together equally between them, and would add up to the first part if second order were exact.", "Orbital moments are means over a site's atoms, projected on orthogonalised (Löwdin) atomic orbitals, in second variation, and positive where parallel to the atom's spin.", "The dipolar part is summed over the spin density of the run without spin–orbit coupling. It leaves out each atom's field on itself, taking an atom to be all the points that lie nearest to it.", "In its projected form, r²SCAN sees the spin density only along the direction that is being tested, so a tilt of the spins away from that direction has no exchange field.", "The finest k-mesh has 2,240 points. The directions' energies are summed on it by tetrahedra, which have no smearing but converge more slowly with the k-mesh. The density, the spin and orbital moments and the elements' shares have a Gaussian smearing of 0.1 eV. The PAW data and the cutoff, of 462 eV, are the defaults of the DFT code.", "The remaining notes are on the crystal's structure and ground state.", "In its magnetic order, a distortion strains the crystal by up to 0.4%, which is averaged out in the structure that is given."]}, "run_times": {"this_property": ["r²SCAN single point (10 atoms, 280 k-points, spin-polarised): 25 s on 8 vCPUs (Intel Xeon).", "NumPy and SciPy, dipolar sum over the spin density: 2 s on 8 vCPUs (Intel Xeon).", "r²SCAN single point with force-theorem magnetic anisotropy, continued from the converged state (10 atoms, 280 k-points, 2,240-point k-mesh for the non-self-consistent bands, spin-polarised): 11 min on 8 vCPUs (Intel Xeon).", "Together these used 89 vCPU-minutes."]}}